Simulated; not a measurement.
{"material": "amorphous Mg₂Nb₂O₇ on GaAs", "family": "amorphous insulators on silicon, germanium and other cubic channels", "design": {"channel": "GaAs", "host": "Nb", "guest": "Mg", "share": 0.5, "nitrogen": 0}, "what": "one periodic stack of amorphous Mg₂Nb₂O₇ and GaAs(001), with two interfaces", "formula": "Ga48Mg26Nb26As40O103", "method": "A stack is periodic, with two abrupt interfaces on GaAs(001), and has no native oxide, interlayer, hydrogen or fixed charge. Both of the channel's faces end in Ga. The insulator has just enough extra anions to take the electrons of the faces' cut bonds. The insulator was melted and quenched between the faces by the learned potential PET-MAD, with every mass set to 25 u, under restraints that keep the channel whole, its back bonds free of anions, the anions apart and the film unpolarised. Then r²SCAN relaxed it for up to about eight steps at one k-point, with the channel's inner planes held, and lined up the two sides by the potentials at their atoms. The insulator's edges are medians over 6 cells of the glass alone, which PET-MAD quenched and r²SCAN relaxed. They are from PBE0 with 1/ε∞ of exact exchange, in one snapshot of PET-MAD's zero-point and 300 K vibrations. The channel's edges are HSE06's at r²SCAN's lattice, with the valence edge raised as spin–orbit coupling raises r²SCAN's. The code is our DFT code, but for the channel's lattice and spin–orbit shift and the glass's ε∞, which are VASP's.", "check_against_measurements": {"summary": "This method failed its check, against internal photoemission from one group on 12 channels and photoemission from seven groups on silicon. Between channels, a change in the insulator's conduction edge over the channel's valence edge was 0.68 eV off (root mean square), where 0.5 was allowed and predicting no change gives 0.70. A change of insulator was 0.69 eV off for electrons, against 0.64, and 0.87 for holes, against 0.92. Without silica, both were about twice as far off as predicting no change. Against internal photoemission, the conduction edges of insulators other than silica lay 0.5 eV too low on silicon, on average, and 0.5 eV too high on germanium. Barriers for holes were 0.7 eV too high on average, and Al₂O₃'s and HfO₂'s on silicon 0.9 to 2.3 eV too high. Nine of the alloy channels weren't compared, SiGe among them. The channel's gap, which the barrier for electrons subtracts, is unchecked, as are the density, the permittivity and the bonds.", "properties": {}}, "caveats": ["The potential feels no long-range field, and it sets where the ions near the interface end up, and so the interface's dipole. Melting eight pairs again in r²SCAN moved their mean barriers by up to 0.7 eV, and the standard errors leave that out.", "A stack has a gap if r²SCAN gives it over 0.3 eV at its one k-point. The others are averaged in, and the mean is unsound if they are the majority.", "By our own rule, a cell is partly crystallised if its cations' strongest Bragg peak is over half a perfect crystal's. Glassy ones have 0.15 to 0.4 of it, and some lie between.", "The hybrid's gaps of these glasses can miss those of real films by about 2 eV either way. Silica's is 9.9 eV against a measured 8.9 (Afanas'ev and Stesmans, 2000)."], "this_stack": {"electron_barrier_ev": 0.907, "hole_barrier_ev": 3.543, "r2scan_gap_at_one_k_point_ev": 1.699}, "mean_of_all_stacks": {"electron_barrier_ev": 1.038, "hole_barrier_ev": 3.412, "percent_with_a_gap": 100.0}, "partly_crystallised": false, "strongest_bragg_peak_of_the_cations": 0.214, "mean_atom_of_the_channel_faces": {"bonds_to_insulator_anions": 2.062, "bonds_to_insulator_cations": 0.188, "bonds_along_the_face": 0.0, "share_with_under_four_bonds": 0.0}, "largest_force_left_ev_angstrom": 0.117, "quench_ps": 13.8, "structure_from_learned_potential": {"lattice_angstrom": [[11.336, 0.0, 0.0], [0.0, 11.336, 0.0], [0.0, 0.0, 34.863]], "sites_fractional": [["Ga", 0.9712, 0.9942, 0.4078], ["Ga", 0.2844, 0.2902, 0.4113], ["Ga", 0.0223, 0.523, 0.3985], ["Ga", 0.2462, 0.7255, 0.4043], ["Ga", 0.5189, 0.0287, 0.4041], ["Ga", 0.738, 0.2305, 0.3984], ["Ga", 0.518, 0.479, 0.4087], ["Ga", 0.7684, 0.7798, 0.4169], ["As", 0.1342, 0.3738, 0.3666], ["As", 0.3715, 0.1357, 0.3688], ["As", 0.1267, 0.8794, 0.3709], ["As", 0.3913, 0.6183, 0.367], ["As", 0.6259, 0.3698, 0.3613], ["As", 0.8788, 0.1221, 0.3612], ["As", 0.6273, 0.8754, 0.3669], ["As", 0.867, 0.6364, 0.3676], ["Ga", 0.0046, 0.2513, 0.3246], ["Ga", 0.2476, 0.0016, 0.3274], ["Ga", 0.0012, 0.7554, 0.3269], ["Ga", 0.2571, 0.5028, 0.3255], ["Ga", 0.4959, 0.2483, 0.3237], ["Ga", 0.7472, 0.996, 0.3243], ["Ga", 0.5042, 0.7524, 0.326], ["Ga", 0.7511, 0.5045, 0.3251], ["As", 0.125, 0.125, 0.2845], ["As", 0.375, 0.375, 0.2845], ["As", 0.125, 0.625, 0.2845], ["As", 0.375, 0.875, 0.2845], ["As", 0.625, 0.125, 0.2845], ["As", 0.875, 0.375, 0.2845], ["As", 0.625, 0.625, 0.2845], ["As", 0.875, 0.875, 0.2845], ["Ga", 0.0, 0.0, 0.2439], ["Ga", 0.25, 0.25, 0.2439], ["Ga", 0.0, 0.5, 0.2439], ["Ga", 0.25, 0.75, 0.2439], ["Ga", 0.5, 0.0, 0.2439], ["Ga", 0.75, 0.25, 0.2439], ["Ga", 0.5, 0.5, 0.2439], ["Ga", 0.75, 0.75, 0.2439], ["As", 0.125, 0.375, 0.2032], ["As", 0.375, 0.125, 0.2032], ["As", 0.125, 0.875, 0.2032], ["As", 0.375, 0.625, 0.2032], ["As", 0.625, 0.375, 0.2032], ["As", 0.875, 0.125, 0.2032], ["As", 0.625, 0.875, 0.2032], ["As", 0.875, 0.625, 0.2032], ["Ga", 0.0, 0.25, 0.1626], ["Ga", 0.25, 0.0, 0.1626], ["Ga", 0.0, 0.75, 0.1626], ["Ga", 0.25, 0.5, 0.1626], ["Ga", 0.5, 0.25, 0.1626], ["Ga", 0.75, 0.0, 0.1626], ["Ga", 0.5, 0.75, 0.1626], ["Ga", 0.75, 0.5, 0.1626], ["As", 0.125, 0.125, 0.1219], ["As", 0.375, 0.375, 0.1219], ["As", 0.125, 0.625, 0.1219], ["As", 0.375, 0.875, 0.1219], ["As", 0.625, 0.125, 0.1219], ["As", 0.875, 0.375, 0.1219], ["As", 0.625, 0.625, 0.1219], ["As", 0.875, 0.875, 0.1219], ["Ga", 0.0076, 0.9959, 0.0813], ["Ga", 0.2541, 0.2461, 0.0778], ["Ga", 0.0091, 0.4975, 0.0799], ["Ga", 0.2549, 0.7409, 0.0787], ["Ga", 0.5027, 0.0022, 0.0804], ["Ga", 0.751, 0.244, 0.0827], ["Ga", 0.4946, 0.5062, 0.08], ["Ga", 0.7498, 0.7458, 0.0823], ["As", 0.13, 0.3717, 0.0351], ["As", 0.3922, 0.1279, 0.0343], ["As", 0.1294, 0.8727, 0.0373], ["As", 0.366, 0.6099, 0.0353], ["As", 0.6247, 0.3685, 0.0435], ["As", 0.8729, 0.1138, 0.0434], ["As", 0.6236, 0.867, 0.0429], ["As", 0.8792, 0.6252, 0.0409], ["Ga", 0.9694, 0.2579, 0.0035], ["Ga", 0.2847, 0.9747, 0.9987], ["Ga", 0.9789, 0.766, 0.9984], ["Ga", 0.2769, 0.4199, 0.9814], ["Ga", 0.5228, 0.2679, 0.9906], ["Ga", 0.772, 0.9643, 0.0044], ["Ga", 0.4781, 0.7635, 0.0024], ["Ga", 0.7673, 0.4758, 0.0072], ["O", 0.2129, 0.1274, 0.8074], ["O", 0.5728, 0.3773, 0.8146], ["Mg", 0.34, 0.3891, 0.4862], ["O", 0.9298, 0.5436, 0.75], ["O", 0.1135, 0.6449, 0.798], ["Mg", 0.4662, 0.5075, 0.8054], ["Nb", 0.6006, 0.9891, 0.7659], ["Mg", 0.1793, 0.8554, 0.7074], ["O", 0.7716, 0.984, 0.896], ["O", 0.0573, 0.3697, 0.818], ["O", 0.959, 0.1211, 0.6502], ["Nb", 0.5636, 0.2193, 0.8253], ["Mg", 0.0723, 0.02, 0.7859], ["Mg", 0.0908, 0.8945, 0.5302], ["Mg", 0.0055, 0.4214, 0.7172], ["O", 0.6644, 0.8093, 0.4593], ["O", 0.971, 0.0244, 0.7329], ["Nb", 0.3229, 0.0896, 0.7616], ["O", 0.6984, 0.5016, 0.9591], ["O", 0.4711, 0.3675, 0.6066], ["Mg", 0.7106, 0.4803, 0.8362], ["O", 0.6951, 0.2471, 0.5578], ["Nb", 0.0539, 0.1233, 0.6995], ["O", 0.8032, 0.3453, 0.8137], ["O", 0.8449, 0.7012, 0.6135], ["O", 0.5878, 0.6149, 0.8272], ["Nb", 0.5563, 0.3597, 0.5625], ["Mg", 0.2292, 0.7871, 0.7857], ["O", 0.3888, 0.6475, 0.5957], ["O", 0.8668, 0.8624, 0.975], ["Mg", 0.3756, 0.4887, 0.633], ["O", 0.8257, 0.2155, 0.908], ["O", 0.0531, 0.9625, 0.5871], ["O", 0.7269, 0.9633, 0.5132], ["Nb", 0.0261, 0.1352, 0.6018], ["O", 0.7002, 0.7108, 0.539], ["Nb", 0.3454, 0.5773, 0.7137], ["Nb", 0.7826, 0.8, 0.5059], ["Nb", 0.156, 0.6476, 0.9229], ["O", 0.0615, 0.738, 0.6208], ["O", 0.2888, 0.9926, 0.8743], ["Nb", 0.6216, 0.6141, 0.9258], ["O", 0.8256, 0.4405, 0.5857], ["Nb", 0.1094, 0.8934, 0.8764], ["O", 0.8072, 0.7855, 0.6779], ["O", 0.01, 0.3084, 0.5916], ["Nb", 0.7032, 0.8245, 0.6351], ["Nb", 0.9401, 0.6504, 0.7882], ["Mg", 0.0816, 0.4086, 0.6356], ["O", 0.2313, 0.0348, 0.9514], ["Nb", 0.1669, 0.4812, 0.8014], ["O", 0.3978, 0.3929, 0.4324], ["Mg", 0.9299, 0.8388, 0.5887], ["O", 0.6778, 0.4253, 0.8896], ["Nb", 0.7938, 0.4711, 0.4613], ["O", 0.4302, 0.107, 0.8086], ["O", 0.9568, 0.4978, 0.4475], ["O", 0.6635, 0.1649, 0.8607], ["O", 0.9274, 0.8248, 0.532], ["O", 0.337, 0.7455, 0.4492], ["O", 0.2088, 0.2887, 0.9551], ["O", 0.2062, 0.7558, 0.5538], ["Mg", 0.7463, 0.059, 0.5596], ["O", 0.8602, 0.9074, 0.434], ["O", 0.7105, 0.9429, 0.7331], ["O", 0.8438, 0.6801, 0.4689], ["O", 0.4319, 0.7468, 0.5169], ["O", 0.1773, 0.443, 0.7497], ["O", 0.7974, 0.4227, 0.5115], ["O", 0.2495, 0.5423, 0.9477], ["Nb", 0.5164, 0.7609, 0.8356], ["Mg", 0.0165, 0.6639, 0.4645], ["O", 0.383, 0.867, 0.9746], ["Nb", 0.087, 0.1835, 0.484], ["O", 0.4411, 0.5355, 0.7521], ["O", 0.1214, 0.6344, 0.4204], ["O", 0.5677, 0.8856, 0.6535], ["Mg", 0.5016, 0.3695, 0.9119], ["O", 0.6072, 0.2525, 0.9426], ["Mg", 0.2438, 0.3115, 0.7146], ["O", 0.8557, 0.3573, 0.9816], ["O", 0.0964, 0.5855, 0.8794], ["O", 0.8947, 0.7939, 0.772], ["O", 0.2177, 0.9419, 0.7562], ["O", 0.9856, 0.5287, 0.6685], ["O", 0.3091, 0.4596, 0.8216], ["Nb", 0.9536, 0.6878, 0.6598], ["O", 0.1293, 0.7746, 0.4874], ["O", 0.2226, 0.2679, 0.4628], ["O", 0.5995, 0.8843, 0.8084], ["O", 0.6127, 0.7068, 0.6094], ["O", 0.9086, 0.4587, 0.9067], ["O", 0.0451, 0.0367, 0.892], ["O", 0.7925, 0.3284, 0.4372], ["Mg", 0.525, 0.6731, 0.5585], ["O", 0.9446, 0.1184, 0.8172], ["O", 0.4357, 0.6259, 0.6723], ["O", 0.1985, 0.5314, 0.6158], ["O", 0.3733, 0.7427, 0.8124], ["Mg", 0.4557, 0.7595, 0.6392], ["O", 0.6425, 0.5232, 0.4423], ["O", 0.4921, 0.5452, 0.905], ["O", 0.7714, 0.9309, 0.5998], ["O", 0.5759, 0.7181, 0.9627], ["Nb", 0.6561, 0.0903, 0.9189], ["O", 0.4948, 0.7922, 0.8858], ["Nb", 0.3038, 0.141, 0.8536], ["O", 0.1505, 0.005, 0.6778], ["O", 0.6518, 0.1164, 0.4217], ["O", 0.4509, 0.9849, 0.7426], ["Mg", 0.8302, 0.8403, 0.9192], ["O", 0.4527, 0.3346, 0.5236], ["O", 0.3015, 0.4426, 0.6833], ["Mg", 0.6703, 0.9959, 0.4616], ["Mg", 0.7414, 0.593, 0.5832], ["Mg", 0.8714, 0.8792, 0.724], ["Mg", 0.9146, 0.6182, 0.8835], ["O", 0.0895, 0.2999, 0.6824], ["Mg", 0.8841, 0.0937, 0.8723], ["Nb", 0.2761, 0.7009, 0.4999], ["O", 0.1693, 0.161, 0.7372], ["O", 0.6883, 0.0417, 0.968], ["Nb", 0.1423, 0.1608, 0.9335], ["O", 0.5117, 0.0302, 0.911], ["O", 0.8549, 0.594, 0.8299], ["Nb", 0.9318, 0.2726, 0.7972], ["O", 0.0193, 0.113, 0.4421], ["O", 0.0045, 0.1663, 0.9608], ["O", 0.2533, 0.7094, 0.7292], ["O", 0.3769, 0.2172, 0.7364], ["O", 0.4957, 0.9756, 0.4523], ["O", 0.0317, 0.6819, 0.9556], ["Nb", 0.7942, 0.3672, 0.9247], ["O", 0.5985, 0.5151, 0.5577], ["O", 0.1846, 0.1365, 0.6087], ["O", 0.2834, 0.8194, 0.6353], ["O", 0.9788, 0.7994, 0.8872], ["O", 0.4351, 0.2472, 0.8664], ["O", 0.0224, 0.7801, 0.6975], ["O", 0.9879, 0.2855, 0.5113], ["O", 0.9447, 0.2778, 0.7445], ["O", 0.2658, 0.5422, 0.4992], ["O", 0.2244, 0.7972, 0.9064], ["Nb", 0.8655, 0.3183, 0.5547], ["Mg", 0.3898, 0.9023, 0.9173], ["Nb", 0.2272, 0.6911, 0.6028], ["O", 0.6417, 0.1428, 0.7809], ["Mg", 0.4899, 0.8149, 0.4671], ["O", 0.1895, 0.2195, 0.8816], ["O", 0.1154, 0.8857, 0.8236], ["O", 0.1272, 0.0586, 0.5131], ["Mg", 0.1955, 0.9682, 0.6249], ["O", 0.4256, 0.3744, 0.9665], ["O", 0.892, 0.1434, 0.5639], ["O", 0.7568, 0.6877, 0.9021]]}, "structure_after_r2scan": {"lattice_angstrom": [[11.336, 0.0, 0.0], [0.0, 11.336, 0.0], [0.0, 0.0, 34.863]], "sites_fractional": [["Ga", 0.9788, 0.9846, 0.4084], ["Ga", 0.2766, 0.294, 0.4124], ["Ga", 0.0158, 0.5286, 0.3995], ["Ga", 0.2399, 0.7255, 0.4027], ["Ga", 0.5104, 0.0326, 0.4051], ["Ga", 0.7325, 0.2315, 0.4024], ["Ga", 0.5122, 0.4797, 0.4098], ["Ga", 0.7572, 0.795, 0.413], ["As", 0.1283, 0.3775, 0.3678], ["As", 0.3667, 0.1408, 0.3692], ["As", 0.1301, 0.8811, 0.3689], ["As", 0.3881, 0.617, 0.3674], ["As", 0.6245, 0.3696, 0.3629], ["As", 0.8758, 0.1207, 0.3654], ["As", 0.6205, 0.8846, 0.3661], ["As", 0.8613, 0.6393, 0.3668], ["Ga", 0.0016, 0.249, 0.326], ["Ga", 0.2501, 0.004, 0.3265], ["Ga", 0.0004, 0.755, 0.3266], ["Ga", 0.2548, 0.501, 0.3255], ["Ga", 0.4961, 0.2492, 0.3244], ["Ga", 0.75, 0.0002, 0.3243], ["Ga", 0.5017, 0.7498, 0.3258], ["Ga", 0.7505, 0.503, 0.3254], ["As", 0.125, 0.125, 0.2845], ["As", 0.375, 0.375, 0.2845], ["As", 0.125, 0.625, 0.2845], ["As", 0.375, 0.875, 0.2845], ["As", 0.625, 0.125, 0.2845], ["As", 0.875, 0.375, 0.2845], ["As", 0.625, 0.625, 0.2845], ["As", 0.875, 0.875, 0.2845], ["Ga", 0.0, 0.0, 0.2439], ["Ga", 0.25, 0.25, 0.2439], ["Ga", 0.0, 0.5, 0.2439], ["Ga", 0.25, 0.75, 0.2439], ["Ga", 0.5, 0.0, 0.2439], ["Ga", 0.75, 0.25, 0.2439], ["Ga", 0.5, 0.5, 0.2439], ["Ga", 0.75, 0.75, 0.2439], ["As", 0.125, 0.375, 0.2032], ["As", 0.375, 0.125, 0.2032], ["As", 0.125, 0.875, 0.2032], ["As", 0.375, 0.625, 0.2032], ["As", 0.625, 0.375, 0.2032], ["As", 0.875, 0.125, 0.2032], ["As", 0.625, 0.875, 0.2032], ["As", 0.875, 0.625, 0.2032], ["Ga", 0.0, 0.25, 0.1626], ["Ga", 0.25, 0.0, 0.1626], ["Ga", 0.0, 0.75, 0.1626], ["Ga", 0.25, 0.5, 0.1626], ["Ga", 0.5, 0.25, 0.1626], ["Ga", 0.75, 0.0, 0.1626], ["Ga", 0.5, 0.75, 0.1626], ["Ga", 0.75, 0.5, 0.1626], ["As", 0.125, 0.125, 0.1219], ["As", 0.375, 0.375, 0.1219], ["As", 0.125, 0.625, 0.1219], ["As", 0.375, 0.875, 0.1219], ["As", 0.625, 0.125, 0.1219], ["As", 0.875, 0.375, 0.1219], ["As", 0.625, 0.625, 0.1219], ["As", 0.875, 0.875, 0.1219], ["Ga", 0.0068, 0.9965, 0.0815], ["Ga", 0.252, 0.2474, 0.078], ["Ga", 0.0067, 0.4988, 0.0803], ["Ga", 0.2528, 0.7414, 0.0788], ["Ga", 0.5008, 0.004, 0.0805], ["Ga", 0.7504, 0.2448, 0.083], ["Ga", 0.4933, 0.506, 0.0803], ["Ga", 0.7479, 0.7478, 0.0826], ["As", 0.1254, 0.3734, 0.0359], ["As", 0.3892, 0.13, 0.0345], ["As", 0.1257, 0.8718, 0.0376], ["As", 0.3635, 0.6088, 0.0355], ["As", 0.622, 0.3684, 0.0441], ["As", 0.8716, 0.1149, 0.0439], ["As", 0.6208, 0.8681, 0.0432], ["As", 0.8758, 0.6264, 0.0415], ["Ga", 0.9641, 0.2616, 0.0041], ["Ga", 0.2806, 0.9747, 0.0002], ["Ga", 0.9732, 0.7666, 0.9989], ["Ga", 0.2743, 0.4269, 0.9837], ["Ga", 0.5184, 0.271, 0.9913], ["Ga", 0.7688, 0.9677, 0.0052], ["Ga", 0.4752, 0.764, 0.0033], ["Ga", 0.7617, 0.4793, 0.0082], ["O", 0.1994, 0.1334, 0.8082], ["O", 0.5573, 0.3813, 0.8159], ["Mg", 0.3252, 0.3951, 0.4865], ["O", 0.9114, 0.5449, 0.7512], ["O", 0.0947, 0.6501, 0.7991], ["Mg", 0.4509, 0.5113, 0.806], ["Nb", 0.5865, 0.9951, 0.7656], ["Mg", 0.1607, 0.8623, 0.7088], ["O", 0.7651, 0.9891, 0.8972], ["O", 0.0425, 0.3728, 0.8178], ["O", 0.9437, 0.1284, 0.6513], ["Nb", 0.5507, 0.2227, 0.8262], ["Mg", 0.059, 0.0246, 0.7872], ["Mg", 0.0776, 0.9038, 0.5307], ["Mg", 0.9863, 0.4263, 0.7172], ["O", 0.6648, 0.8271, 0.4586], ["O", 0.9578, 0.0288, 0.7345], ["Nb", 0.3078, 0.0975, 0.7623], ["O", 0.6924, 0.5051, 0.9602], ["O", 0.4558, 0.3755, 0.608], ["Mg", 0.6963, 0.4847, 0.837], ["O", 0.6771, 0.2529, 0.5606], ["Nb", 0.0359, 0.13, 0.7004], ["O", 0.7889, 0.3485, 0.8148], ["O", 0.8298, 0.7084, 0.614], ["O", 0.5729, 0.6189, 0.8274], ["Nb", 0.5397, 0.3663, 0.5636], ["Mg", 0.2135, 0.793, 0.7869], ["O", 0.3733, 0.6543, 0.5969], ["O", 0.8621, 0.8646, 0.976], ["Mg", 0.3589, 0.4979, 0.6334], ["O", 0.8172, 0.22, 0.9088], ["O", 0.0387, 0.9705, 0.5891], ["O", 0.7073, 0.9721, 0.5165], ["Nb", 0.0121, 0.1444, 0.6026], ["O", 0.6788, 0.7255, 0.5421], ["Nb", 0.3239, 0.5834, 0.715], ["Nb", 0.7674, 0.8052, 0.508], ["Nb", 0.1469, 0.6473, 0.9229], ["O", 0.0468, 0.7445, 0.6224], ["O", 0.2812, 0.9965, 0.8753], ["Nb", 0.6143, 0.6151, 0.9257], ["O", 0.8081, 0.4442, 0.5878], ["Nb", 0.1022, 0.8954, 0.8778], ["O", 0.7896, 0.7865, 0.6793], ["O", 0.9969, 0.3158, 0.5925], ["Nb", 0.6865, 0.8288, 0.6365], ["Nb", 0.9233, 0.6545, 0.7885], ["Mg", 0.067, 0.4166, 0.6361], ["O", 0.2255, 0.0336, 0.9532], ["Nb", 0.1517, 0.4875, 0.8029], ["O", 0.3903, 0.3952, 0.4336], ["Mg", 0.9131, 0.8498, 0.5896], ["O", 0.6682, 0.4341, 0.8912], ["Nb", 0.7843, 0.4804, 0.4632], ["O", 0.4172, 0.1112, 0.8097], ["O", 0.9406, 0.5106, 0.4465], ["O", 0.6464, 0.1714, 0.8631], ["O", 0.9119, 0.8392, 0.5333], ["O", 0.3283, 0.7459, 0.4479], ["O", 0.2113, 0.287, 0.9587], ["O", 0.1909, 0.7615, 0.5535], ["Mg", 0.7292, 0.0667, 0.5627], ["O", 0.8978, 0.8611, 0.4327], ["O", 0.6975, 0.9505, 0.733], ["O", 0.8261, 0.6731, 0.4789], ["O", 0.4154, 0.7531, 0.5164], ["O", 0.1649, 0.4527, 0.751], ["O", 0.787, 0.4272, 0.514], ["O", 0.2407, 0.5418, 0.9475], ["Nb", 0.502, 0.7653, 0.8358], ["Mg", 0.9886, 0.7115, 0.4567], ["O", 0.3785, 0.8669, 0.9764], ["Nb", 0.0766, 0.1851, 0.4853], ["O", 0.4217, 0.5437, 0.753], ["O", 0.1107, 0.6448, 0.4208], ["O", 0.5515, 0.8911, 0.6548], ["Mg", 0.4918, 0.3735, 0.9129], ["O", 0.6009, 0.2578, 0.9431], ["Mg", 0.2272, 0.3185, 0.7153], ["O", 0.8495, 0.3611, 0.9823], ["O", 0.0873, 0.5863, 0.879], ["O", 0.879, 0.7991, 0.773], ["O", 0.203, 0.9486, 0.7575], ["O", 0.9692, 0.5351, 0.6693], ["O", 0.2932, 0.4678, 0.8235], ["Nb", 0.9367, 0.6939, 0.6604], ["O", 0.1172, 0.7901, 0.4868], ["O", 0.2109, 0.2708, 0.4636], ["O", 0.5826, 0.8876, 0.8071], ["O", 0.5966, 0.7098, 0.6118], ["O", 0.9001, 0.4622, 0.9076], ["O", 0.0395, 0.0376, 0.894], ["O", 0.7819, 0.3341, 0.4404], ["Mg", 0.5066, 0.6793, 0.5588], ["O", 0.9337, 0.1246, 0.8186], ["O", 0.4137, 0.636, 0.6742], ["O", 0.1825, 0.5396, 0.6163], ["O", 0.3557, 0.7496, 0.815], ["Mg", 0.4385, 0.766, 0.6399], ["O", 0.6325, 0.5312, 0.4437], ["O", 0.481, 0.549, 0.9063], ["O", 0.7564, 0.9387, 0.6027], ["O", 0.5719, 0.7172, 0.9636], ["Nb", 0.6497, 0.0941, 0.9205], ["O", 0.4888, 0.7956, 0.8864], ["Nb", 0.2916, 0.1445, 0.8543], ["O", 0.1334, 0.0106, 0.6792], ["O", 0.6419, 0.1182, 0.4255], ["O", 0.4368, 0.9977, 0.7421], ["Mg", 0.8215, 0.8432, 0.92], ["O", 0.4351, 0.3401, 0.5254], ["O", 0.2829, 0.4496, 0.6839], ["Mg", 0.6345, 0.0128, 0.4691], ["Mg", 0.7254, 0.5993, 0.5836], ["Mg", 0.8575, 0.8832, 0.7245], ["Mg", 0.9052, 0.6213, 0.884], ["O", 0.0729, 0.3066, 0.6834], ["Mg", 0.8816, 0.0977, 0.8746], ["Nb", 0.2605, 0.7079, 0.4978], ["O", 0.1556, 0.1664, 0.7371], ["O", 0.6847, 0.0495, 0.97], ["Nb", 0.1411, 0.1639, 0.9358], ["O", 0.506, 0.0307, 0.9147], ["O", 0.8411, 0.598, 0.8307], ["Nb", 0.9166, 0.2763, 0.7973], ["O", 0.0104, 0.0987, 0.4461], ["O", 0.0004, 0.1722, 0.9612], ["O", 0.2328, 0.7153, 0.7312], ["O", 0.3608, 0.2307, 0.7401], ["O", 0.4741, 0.9757, 0.4526], ["O", 0.0255, 0.6797, 0.9568], ["Nb", 0.7857, 0.3716, 0.926], ["O", 0.5826, 0.5219, 0.5584], ["O", 0.17, 0.1461, 0.611], ["O", 0.2677, 0.8276, 0.6348], ["O", 0.9724, 0.8009, 0.8893], ["O", 0.4217, 0.2506, 0.8674], ["O", 0.0042, 0.7868, 0.6986], ["O", 0.9752, 0.2844, 0.5124], ["O", 0.9296, 0.2791, 0.7445], ["O", 0.2534, 0.5492, 0.4998], ["O", 0.2163, 0.7987, 0.9079], ["Nb", 0.8494, 0.3249, 0.5557], ["Mg", 0.383, 0.9035, 0.919], ["Nb", 0.2108, 0.6989, 0.6024], ["O", 0.6306, 0.1457, 0.7825], ["Mg", 0.4813, 0.8123, 0.4654], ["O", 0.1798, 0.2227, 0.8835], ["O", 0.103, 0.8904, 0.825], ["O", 0.121, 0.0702, 0.518], ["Mg", 0.1805, 0.9769, 0.6262], ["O", 0.4227, 0.3807, 0.9686], ["O", 0.8755, 0.1507, 0.5659], ["O", 0.7486, 0.6914, 0.9027]]}, "definitions": "The barrier for holes is the channel's valence edge less the insulator's, and that for electrons is the insulator's conduction edge less the channel's. By our own rule, the glass's valence edge passes over one filled level for every 20 anions, which in oxides usually puts it 0.2 to 0.7 eV under the highest, and with nitrogen can put it further. Its conduction edge passes over up to as many empty levels that are spread over fewer than ten atoms.", "run_times": ["r²SCAN and HSE06 on the channel's crystal in our DFT code (8 atoms): 46 s on 16 vCPUs (Intel Xeon).", "melt, quench and vibrations of the glass with PET-MAD, 6 runs (110 atoms): 2,274 to 3,875 s each on 4 vCPUs (AMD EPYC).", "r²SCAN relaxation of the glass in our DFT code, 6 runs (110 atoms): 249 to 923 s each on 16 vCPUs (AMD EPYC, Intel Xeon).", "levels of the glass in our DFT code, once with HSE06 and twice with dielectric-dependent PBE0, 6 runs (110 atoms): 264 to 522 s each on 16 vCPUs (AMD EPYC, Intel Xeon).", "melt and quench of the insulator on the channel with PET-MAD, 10 runs (243 atoms): 512 to 2,111 s each on 16 vCPUs (AMD EPYC, Intel Xeon).", "r²SCAN relaxation of the stack in our DFT code, 10 runs (243 atoms): 251 to 1,042 s each on 16 vCPUs (AMD EPYC, Intel Xeon)."]}